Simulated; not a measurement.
{"formula": "HfZn3", "space_group": "P6_3/mmc", "property": "Bader charges", "method": {"name": "r²SCAN, with Bader's analysis of the density", "program": "our DFT code", "known_error": "In our tests on over 100 crystals, our DFT code's and VASP's mean charges of an element differed by 0.01 e in the median, and by about 0.3 e at most, in perchlorates, where our DFT code's match a calculation with all the electrons."}, "notes": ["A Bader charge is not an oxidation state: in a salt it's usually smaller, and in an alloy it also counts how the atoms share the space.", "Our own script averages the atoms' charges, and gives any maximum of the density on a bond between two like atoms of a non-metal or metalloid to those atoms.", "Electrons between the atoms, as in an electride, count as an atom's unless the density has a maximum there.", "The values leave out spin–orbit coupling."], "values": {"mean_charges_e": {"Hf": 1.41, "Zn": -0.47}, "mean_basin_volumes_Å3": {"Hf": 14.9, "Zn": 15.9}}, "structure": {"cell": {"a": 5.783, "c": 4.321}, "sites": [["Hf", "2c", "1/3", "2/3", 0.25], ["Zn", "6h", 0.842, 0.684, 0.25]], "relaxed_in": "r²SCAN", "starting_structure": "a calculated one from the Materials Project"}, "ground_state": {"method": "r²SCAN", "program": "our DFT code", "energy_above_hull_meV_per_atom": 8, "magnetic_order": "none"}, "run_times": {"this_property": ["Our DFT code, r²SCAN single point with Bader charges (8 atoms, 972 k-points): 23 s on 4 vCPUs (AMD EPYC)."]}}